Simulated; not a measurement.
{"formula": "Hf3NiAl2C", "space_group": "Fd-3m", "property": "relaxed structure and formation energy", "method": {"name": "r²SCAN", "program": "dft", "known_error": "On alloys and other crystals with few anions or none in our tests, it missed measured formation enthalpies by 0.05 eV per atom and volumes by 1.5% on average. Its competing phases and elements may have used any of our builds. Put on one zero, their energies agreed within 0.13 meV per atom in nine of ten, but about one magnetic run in fifty ended in another state."}, "notes": ["A learned potential took the relaxation's first steps, and DFT finished it. No distortion of lower symmetry was looked for, except any that an order of spins or orbitals brings, so the crystal may be unstable against one.", "The values with spin–orbit coupling rest on a further run, with no atom moved. All the others leave it out.", "The hull is built from a list of measured and predicted phases of these elements, in the same method. Most of those were relaxed by a learned potential and then loosely by DFT, which in a few left the potential's cell as it was.", "In our tests the cohesive energies of 22 transition metals missed by 0.4 eV per atom on average, and a compound carries its elements' errors in proportion.", "The states at the Fermi level are averaged over about 0.1 eV.", "Our list of phases has no other structure of this formula, so none was compared."], "structure": {"origin_choice": 2, "cell": {"a": 11.967}, "sites": [["Hf", "48f", 0.4316, 0.125, 0.125], ["Ni", "16c", 0, 0, 0], ["Al", "32e", 0.2043, 0.2043, 0.2043], ["C", "16d", 0.5, 0.5, 0.5]], "relaxed_in": "r²SCAN", "before_relaxation": {"source": "a guess, made by putting other elements into another crystal's structure, and relaxing or resizing it with learned potentials", "space_group": "Fd-3m", "origin_choice": 2, "cell": {"a": 11.961}, "sites": [["Hf", "48f", 0.4333, 0.125, 0.125], ["Ni", "16c", 0, 0, 0], ["Al", "32e", 0.2048, 0.2048, 0.2048], ["C", "16d", 0.5, 0.5, 0.5]]}}, "values": {"formation_energy_eV_per_atom": -0.767, "energy_above_hull_meV_per_atom": 0, "cohesive_energy_eV_per_atom": 6.27, "band_gap_eV": 0.0, "states_at_fermi_level_per_eV_per_atom": 0.5, "unenhanced_sommerfeld_coefficient_mJ_per_K2_per_mol_of_atoms": 1.17, "density_g_per_cm3": 10.23, "volume_Å3_per_atom": 15.3, "magnetic_order": "none", "formation_energy_with_spin_orbit_eV_per_atom": -0.77, "band_gap_with_spin_orbit_eV": 0.0, "states_at_fermi_level_with_spin_orbit_per_eV_per_atom": 0.49, "dimensions_of_bonding": 3, "is_polar": false, "nearest_neighbours_Å": {"Hf–C": 2.27, "Ni–Al": 2.56}, "neighbours": {"Hf": "2 C at 2.27 Å (138° apart), 4 Al (2 at 2.90 and 2 at 3.03 Å), 2 Ni at 3.03 Å and 8 Hf (4 at 3.14 and 4 at 3.27 Å)", "Ni": "6 Al at 2.56 Å and 6 Hf at 3.03 Å [icosahedron]", "Al": "3 Ni at 2.56 Å, 3 Al at 2.69 Å and 6 Hf (3 at 2.90 and 3 at 3.03 Å) [icosahedron]", "C": "6 Hf at 2.27 Å [CHf₆ octahedron]"}, "lowest_mixture_of_other_formulas": [{"formula": "HfNiAl", "space_group": "P-62m", "share_of_atoms": 0.417, "formation_energy_eV_per_atom": -0.674, "structure_is_from": "the Materials Project"}, {"formula": "Hf6C5", "space_group": "C2/m", "share_of_atoms": 0.314, "formation_energy_eV_per_atom": -1.04, "structure_is_from": "Alexandria"}, {"formula": "Hf6Al7", "space_group": "R-3m", "share_of_atoms": 0.223, "formation_energy_eV_per_atom": -0.489, "structure_is_from": "Alexandria"}, {"formula": "Hf4NiAl7", "space_group": "Pm", "share_of_atoms": 0.046, "formation_energy_eV_per_atom": -0.561, "structure_is_from": "our own calculations"}], "energy_above_that_mixture_meV_per_atom": -25}, "notes_on_the_results": {"notes": ["The formation energy is relative to hcp Hf, ferromagnetic fcc Ni, fcc Al and graphite.", "The relaxed crystal is itself among the listed phases, one built by analogy with a form of Ti₃NiAl₂C.", "No lower state came from starting with parallel or opposed spins."]}, "run_times": {"relaxation_and_ground_state": ["The learned potential PET-OMat, first guess at the structure, which DFT may not use (28 atoms): 10 s on 4 vCPUs (AMD EPYC).", "r²SCAN single point, 3 runs (28 atoms): from 24 s (128 k-points, light settings) to 61 s (3×3×3 k-mesh, spin-polarised) on 4 vCPUs (Intel Xeon), summing to 2.0 min.", "r²SCAN single point, 10 runs: from 12 s to 50 s (both of those: 28 atoms, 5×5×5 k-mesh, spin-polarised, light settings) on 16 vCPUs, summing to 4.5 min.", "r²SCAN relaxation (28 atoms, 5×5×5 k-mesh, 5 steps): 18 s on 16 vCPUs (Intel Xeon).", "r²SCAN single point with band energies (28 atoms, 5×5×5 k-mesh, bands at 29 k-points): 21 s on 16 vCPUs (Intel Xeon).", "r²SCAN single point with density of states (28 atoms, 4×4×4 k-mesh, 8×8×8 k-mesh for the density of states): 16 s on 16 vCPUs (Intel Xeon).", "r²SCAN+SOC single point with density of states (28 atoms, 4×4×4 k-mesh, 8×8×8 k-mesh for the density of states): 54 s on 16 vCPUs (Intel Xeon).", "Together these used 1.8 vCPU-hours."]}}